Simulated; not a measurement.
{"formula": "La6InGa", "space_group": "P4/mmm", "property": "magnetic ordering temperature, exchange couplings and magnons", "method": {"name": "r²SCAN linear response, with a classical Monte Carlo", "program": "The DFT code and UppASD 6.0.2"}, "notes": ["The spins are turned slightly, with all the electrons free to relax, and the energy is mapped on E = −Σ J e·e over pairs of unit vectors, so a positive J favours parallel spins.", "The Curie–Weiss temperature is much rougher than an ordering temperature, and can have the wrong sign where couplings compete.", "A coupling's neighbours are the number of such pairs that an atom of its first site has, on average.", "An element's sites are numbered as they come in the structure."], "caution": "Some of these results are doubtful; see the notes after them.", "values": {"curie_temperature_K": 52, "mean_field_temperature_K": 67, "curie_weiss_temperature_K": 59, "model_keeps_the_order": true, "magnon_bandwidth_meV": 231, "spin_wave_stiffness_meV_Å2": 654, "exchange_stiffness_pJ_per_m": 1.5, "mean_spins_with_what_they_induce_μB": {"La1": 0.19, "La2": 0.3, "La3": 0.24}, "chief_couplings": [{"pair": "La2–La3", "distance_Å": 3.49, "neighbours": 8, "J_meV": 2.21}, {"pair": "La3–La3", "distance_Å": 3.54, "neighbours": 4, "J_meV": 1.66}, {"pair": "La3–La3", "distance_Å": 5.01, "neighbours": 2, "J_meV": -0.9}, {"pair": "La3–La3", "distance_Å": 5.01, "neighbours": 2, "J_meV": 0.11}, {"pair": "La3–La3", "distance_Å": 6.98, "neighbours": 2, "J_meV": 0.89}, {"pair": "La3–La3", "distance_Å": 6.98, "neighbours": 2, "J_meV": -0.59}, {"pair": "La3–La3", "distance_Å": 7.19, "neighbours": 2, "J_meV": 0.81}, {"pair": "La3–La3", "distance_Å": 7.19, "neighbours": 2, "J_meV": -0.56}, {"pair": "La1–La3", "distance_Å": 3.59, "neighbours": 8, "J_meV": 1.29}, {"pair": "La2–La2", "distance_Å": 7.09, "neighbours": 4, "J_meV": 1.51}]}, "structure": {"cell": {"a": 5.012, "c": 10.008}, "sites": [["La", "1a", 0, 0, 0], ["La", "1b", 0, 0, 0.5], ["La", "4i", 0, 0.5, 0.2574], ["In", "1c", 0.5, 0.5, 0], ["Ga", "1d", 0.5, 0.5, 0.5]], "relaxed_in": "r²SCAN", "starting_structure": "a calculated one from the Alexandria database"}, "ground_state": {"method": "r²SCAN", "program": "dft", "energy_above_hull_meV_per_atom": 41, "magnetic_order": "ferromagnetic", "kind_of_order_is_decided_in_this_method": false}, "notes_on_the_results": {"notes": ["No d or f shell in it has a moment of over 0.25 μB, so the model takes the atoms with the largest moments for its spins. Such moments needn't act as rigid spins, so its temperatures may be far off.", "In this calculation it is a metal.", "All of one atom's couplings add up to: La1 +8.60, La2 +21.8, La3 +14.0 meV. The model fades them out between 12 and 24 Å, and each sum is of the faded ones, though the chief couplings are given whole.", "In the model this order is stable against every small turn, so no spiral, canting or other order lies lower.", "Moments this small change their size as they turn, which the model leaves out, so the temperatures may be wrong by a factor of two or more. Couplings that oppose this order cancel 46% of those that favour it. The Monte Carlo's figure is sensitive to errors in that share.", "The magnons are from linear spin-wave theory without anisotropy. The higher magnons would be broadened by the electrons' spin flips. The model holds these small moments at a fixed size, so its magnons may be far off.", "The response is on a k-mesh of 432 points, with a smearing of 0.1 eV.", "A metal's distant couplings converge slowly. In our test on 142 metals of up to 16 atoms, by the force theorem, a k-mesh 1.5 times as fine, with the couplings faded out by 36 Å, changed the mean-field temperature by a median 1%. It changed those stiffnesses and magnon speeds that we would give as values by a median 3%, and one in ten by over 14%, and it reversed the order's stability against small turns in 9 of the metals.", "The remaining notes are on the crystal's structure and ground state.", "The magnetic order is undecided, since the lowest states are too close to rank with confidence. DFT often gives a metal weak moments that the real one lacks, so this one's may not be real."]}, "run_times": {"this_property": ["r²SCAN single point (8 atoms, 64 k-points, spin-polarised, light settings): 15 s on 4 vCPUs (AMD EPYC).", "r²SCAN single point with exchange couplings (8 atoms, 432 k-points, spin-polarised): 8.3 min on 16 vCPUs (Intel Xeon).", "UppASD, classical Heisenberg Monte Carlo temperature scan with the model's ground state and spin waves (6 spins and 4,188 couplings per cell, supercells of some thousands of spins): 4.0 min on 4 vCPUs (AMD EPYC).", "Together these used 2.5 vCPU-hours."]}}